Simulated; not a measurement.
{"formula": "Ca2SnS4", "space_group": "Cmmm", "property": "electric field gradients and quadrupole couplings", "method": {"name": "r²SCAN+rVV10", "program": "dft", "known_error": "In our tests on 74 crystals, 83 quadrupole couplings of various elements lay typically 10% from the measured ones, and within 25% four times in five, though small ones can be far off."}, "notes": ["The gradients are for atoms at rest. Vzz is the tensor's principal value of largest size. A coupling is the size of eQVzz/h, for the isotope's tabulated quadrupole moment Q (Stone, IAEA, INDC(NDS)-0833, 2021). A site's number counts its element's sites in the structure's order.", "Spin–orbit coupling is left out, which can move the gradients at and beside Sn. In our tests it moved some heavy elements' by next to nothing, and Bi's in Bi₂Se₃ by over half.", "The remaining notes are on the crystal's structure and ground state.", "The gap in r²SCAN+rVV10 is typically 20 to 30% too narrow, by our tests."], "caution": "Some of these results are doubtful; see the notes after them.", "values": {"sites": {"Ca": {"Vzz_1e21_V_per_m2": -1.27, "asymmetry": 0.6, "isotope": "43Ca", "quadrupole_coupling_size_MHz": 1.26, "highest_NQR_line_MHz": 0.259}, "Sn": {"Vzz_1e21_V_per_m2": 1.94, "asymmetry": 0.39}, "S1": {"Vzz_1e21_V_per_m2": -9.79, "asymmetry": 0.82, "Vzz_axis": "along b (towards a neighbouring Ca)", "isotope": "33S", "quadrupole_coupling_size_MHz": 16.4, "highest_NQR_line_MHz": 9.09}, "S2": {"Vzz_1e21_V_per_m2": 9.1, "asymmetry": 0.24, "Vzz_axis": "along b (towards a neighbouring Sn)", "isotope": "33S", "quadrupole_coupling_size_MHz": 15.3, "highest_NQR_line_MHz": 7.71}}}, "structure": {"cell": {"a": 8.091, "b": 11.235, "c": 3.836}, "sites": [["Ca", "4e", 0.25, 0.25, 0], ["Sn", "2c", 0.5, 0, 0.5], ["S", "4g", 0.2807, 0, 0], ["S", "4j", 0, 0.2699, 0.5]], "relaxed_in": "r²SCAN+rVV10", "starting_structure": "a calculated one from the Materials Project"}, "ground_state": {"method": "r²SCAN+rVV10", "program": "dft", "energy_above_hull_meV_per_atom": 31, "magnetic_order": "none"}, "notes_on_the_results": {"notes": ["By Löwdin's projections, S1's p orbital along the axis of Vzz holds 1.75 electrons, and the two across it 1.50 each on average; S2's p orbital along the axis of Vzz holds 1.47 electrons, and the two across it 1.70 each on average. These counts move charge from anions to cations, so they compare only between sites with like neighbours, and to about 0.03 electron. In our tests such counts followed large changes of a gradient, but not always those of about 10%.", "Where the asymmetry is near 1, Vzz's sign and axis say little.", "The remaining notes are on the crystal's structure and ground state.", "Another structure of this formula, one from the Materials Project in space group Pbam, lies 13 meV per atom below the crystal.", "Another structure of this formula, one from the Materials Project in space group Pnma, lies 9 meV per atom below the crystal."]}, "run_times": {"this_property": ["r²SCAN+rVV10 single point with electric field gradients (7 atoms, 240 k-points): 11 s on 4 vCPUs (AMD EPYC).", "r²SCAN+rVV10 single point (7 atoms, 240 k-points): 14 s on 4 vCPUs (AMD EPYC).", "Together these used 1.7 vCPU-minutes."]}}